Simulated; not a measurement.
{"formula": "CoPt5P", "space_group": "P4/mmm", "property": "Bader charges", "method": {"name": "r²SCAN, with Bader's analysis of the density", "program": "our DFT code", "known_error": "In our tests on over 100 crystals, our DFT code's and VASP's mean charges of an element differed by 0.01 e in the median, and by about 0.3 e at most, in perchlorates, where our DFT code's match a calculation with all the electrons."}, "notes": ["Sites are numbered by element in the order of the structure's list, and are given only where an element's atoms differ by 0.05 e or more.", "A Bader charge is not an oxidation state: in a salt it's usually smaller, and in an alloy it also counts how the atoms share the space.", "Our own script averages the atoms' charges, and gives any maximum of the density on a bond between two like atoms of a non-metal or metalloid to those atoms.", "Electrons between the atoms, as in an electride, count as an atom's unless the density has a maximum there.", "The values leave out spin–orbit coupling.", "The remaining notes are on the crystal's structure and ground state.", "r²SCAN can give a metal moments that are too large, or that the real one lacks, and can choose the wrong order."], "values": {"mean_charges_e": {"Co": 0.84, "Pt": -0.23, "P": 0.33}, "charges_of_unlike_sites_e": {"Pt1": -0.34, "Pt2": -0.21}, "mean_basin_volumes_Å3": {"Co": 10.0, "Pt": 16.7, "P": 10.7}}, "structure": {"cell": {"a": 3.88, "c": 6.923}, "sites": [["Co", "1a", 0, 0, 0], ["Pt", "1c", 0.5, 0.5, 0], ["Pt", "4i", 0, 0.5, 0.2885], ["P", "1d", 0.5, 0.5, 0.5]], "relaxed_in": "r²SCAN", "starting_structure": "a calculated one from the Alexandria database"}, "ground_state": {"method": "r²SCAN", "program": "our DFT code", "energy_above_hull_meV_per_atom": 0, "magnetic_order": "antiferromagnetic"}, "run_times": {"this_property": ["Our DFT code, r²SCAN single point with Bader charges (28 atoms, 256 k-points, spin-polarised): 2.5 min on 16 vCPUs (AMD EPYC)."]}}